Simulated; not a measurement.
{"formula": "Y2Ni4Al5", "space_group": "Fmmm", "property": "relaxed structure and formation energy", "method": {"name": "r²SCAN", "program": "dft", "known_error": "On alloys and other crystals with few anions or none in our tests, it missed measured formation enthalpies by 0.05 eV per atom and volumes by 1.5% on average. Its competing phases and elements may have used any of our builds. Put on one zero, their energies agreed within 0.13 meV per atom in nine of ten, but about one magnetic run in fifty ended in another state."}, "notes": ["A learned potential took the relaxation's first steps, and DFT finished it. No distortion of lower symmetry was looked for, except any that an order of spins or orbitals brings, so the crystal may be unstable against one.", "The hull is built from a list of measured and predicted phases of these elements, in the same method. Most of those were relaxed by a learned potential and then loosely by DFT, which in a few left the potential's cell as it was.", "In our tests the cohesive energies of 22 transition metals missed by 0.4 eV per atom on average, and a compound carries its elements' errors in proportion.", "The states at the Fermi level are averaged over about 0.1 eV.", "A label such as Al1 counts that element's sites, in the structure's order.", "The formation energy is relative to hcp Y (ferromagnetic in r²SCAN, unlike the real metal; the moments lower that metal by about 40 meV per Y atom), ferromagnetic fcc Ni and fcc Al.", "Our list of phases has no other structure of this formula, so none was compared."], "values": {"formation_energy_eV_per_atom": -0.581, "energy_above_hull_meV_per_atom": 84, "cohesive_energy_eV_per_atom": 4.65, "band_gap_eV": 0.0, "states_at_fermi_level_per_eV_per_atom": 0.39, "unenhanced_sommerfeld_coefficient_mJ_per_K2_per_mol_of_atoms": 0.91, "density_g_per_cm3": 5.09, "volume_Å3_per_atom": 16.25, "magnetic_order": "none", "dimensions_of_bonding": 3, "is_polar": false, "nearest_neighbours_Å": {"Ni–Al": 2.39, "Y–Ni": 2.98}, "neighbours": {"Y": "6 Ni (4 at 2.98 and 2 at 3.09 Å) and 10 Al (4 at 3.16, 4 at 3.29 and 2 at 3.30 Å)", "Ni": "5 Al (2 at 2.39, 1 at 2.42 and 2 at 2.50 Å), 1 Ni at 2.83 Å and 3 Y (2 at 2.98 and 1 at 3.09 Å)", "Al1": "4 Ni at 2.42 Å, 4 Al at 2.61 Å and 4 Y at 3.30 Å [icosahedron]", "Al2": "4 Ni at 2.50 Å, 4 Al (2 at 2.61 and 2 at 2.62 Å) and 4 Y at 3.29 Å [icosahedron]", "Al3": "4 Ni at 2.39 Å, 2 Al at 2.62 Å and 4 Y at 3.16 Å"}, "lowest_mixture_of_other_formulas": [{"formula": "YNi2Al3", "space_group": "P6/mmm", "share_of_atoms": 0.545, "formation_energy_eV_per_atom": -0.686, "structure_is_from": "the Materials Project"}, {"formula": "YNi3Al2", "space_group": "P6/mmm", "share_of_atoms": 0.273, "formation_energy_eV_per_atom": -0.611, "structure_is_by_analogy": true}, {"formula": "YNiAl2", "space_group": "Cmcm", "share_of_atoms": 0.182, "formation_energy_eV_per_atom": -0.681, "structure_is_from": "the Materials Project"}], "energy_above_that_mixture_meV_per_atom": 84}, "structure": {"cell": {"a": 5.238, "b": 9.01, "c": 15.148}, "sites": [["Y", "8i", 0, 0, 0.3675], ["Ni", "16m", 0, 0.1573, 0.1297], ["Al", "4a", 0, 0, 0], ["Al", "8e", 0.25, 0.25, 0], ["Al", "8f", 0.25, 0.25, 0.25]], "relaxed_in": "r²SCAN", "before_relaxation": {"source": "a guess, made by putting other elements into a known structure and scaling its cell", "space_group": "Fmmm", "cell": {"a": 5.215, "b": 8.919, "c": 15.66}, "sites": [["Y", "8i", 0, 0, 0.3747], ["Ni", "16m", 0, 0.1616, 0.1297], ["Al", "4a", 0, 0, 0], ["Al", "8e", 0.25, 0.25, 0], ["Al", "8f", 0.25, 0.25, 0.25]]}}, "notes_on_the_results": {"notes": ["No lower state came from starting with parallel or opposed spins."]}, "run_times": {"relaxation_and_ground_state": ["The learned potential PET-OMat, first guess at the structure, which DFT may not use (11 atoms): 12 s on 4 vCPUs (AMD EPYC).", "r²SCAN single point, 9 runs (11 atoms): from 10 s (192 k-points, light settings) to 32 s (192 k-points, spin-polarised, light settings) on 4 vCPUs (AMD EPYC), summing to 2.9 min.", "r²SCAN single point, 3 runs (spin-polarised, light settings): from 8 s (11 atoms, 192 k-points) to 19 s (22 atoms, 96 k-points) on 16 vCPUs (AMD EPYC), summing to 43 s.", "r²SCAN relaxation, 2 runs (11 atoms): 11 s (245 k-points, 6 steps) and 14 s (480 k-points, 4 steps) on 16 vCPUs (AMD EPYC).", "r²SCAN single point with band energies (11 atoms, 288 k-points, bands at 229 k-points): 12 s on 16 vCPUs (AMD EPYC).", "Together these used 34 vCPU-minutes."]}}